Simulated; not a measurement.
{"formula": "CaCd4O5", "space_group": "I4/m", "property": "orbital make-up of the electronic states", "method": {"name": "r²SCAN, with Löwdin's projections of the states", "program": "our DFT code", "known_error": "In our tests on 61 crystals, our DFT code and VASP agreed within 0.05 eV on a centre and 1 point on a share nine times in ten, but another choice of orbitals often changes a share by 10 to 60% of itself, and typically moves a centre by 0.1 eV, or by 0.3 for an early metal's d and 0.7 for a metal's p."}, "notes": ["Our DFT code projects the states on free atoms' orbitals, made orthogonal by Löwdin's method, and our own script averages over energy, so counts and shares are approximate.", "A shell's centre is the mean energy of the middle 80% of its filled states, over all its element's atoms, and its marks are the means around their 10% and 90% points. Its count includes its share of the bonds, so a formally empty shell has one too.", "What a shell has below the lowest energy that is counted, as in the 2s bands of N, O and F, is left out, so its count can be short.", "In our tests against measurement (in arXiv:1505.05245 and arXiv:2007.11150), r²SCAN put the d states of Zn and Cd 1.6 to 3.2 eV too high.", "Energies are from the valence-band top, and states are counted down to −12 eV, or −17 for Cd 4d. A shell may have gaps between its marks, so its centre is a mean and needn't be a level. Weight in a distant band can pull a mark far out, and the centre too.", "The shares of the highest filled and the lowest empty state are means over any states that are degenerate with them. Those within 0.3 eV can differ, since a flatter band nearby can outweigh that state.", "The empty d shell of Ca is projected on for the shares, and not for the counts.", "The d shell of Ca is wide enough to take in part of the neighbours' states, so its weight in the filled states can be too high.", "The remaining notes are on the crystal's structure and ground state.", "The gap of an oxide of Zn, Cd, In or tetravalent Sn in r²SCAN is often half the real one."], "caution": "Some of these results are doubtful; see the notes after them.", "values": {"filled_shells": {"Cd 4d": {"electrons_per_atom": 9.9, "centre_eV": -6.72, "lower_mark_eV": -7.2, "upper_mark_eV": -5.4}, "O 2p": {"electrons_per_atom": 5.3, "centre_eV": -1.95, "lower_mark_eV": -5.0, "upper_mark_eV": -0.4}}, "shares_within_0.3_eV_of_the_valence_band_top_percent": {"O 2p": 86, "Cd 4d": 12, "Ca 3d": 1, "the rest": 2}, "shares_within_0.3_eV_of_the_conduction_band_bottom_percent": {"O 2p": 14, "Ca 3d": 1, "the rest": 85}, "shares_of_the_highest_filled_state_percent": {"O 2p": 87, "Cd 4d": 12, "the rest": 1}, "shares_of_the_lowest_empty_state_percent": {"O 2p": 9, "Ca 3d": 1, "Cd 4d": 1, "the rest": 90}}, "structure": {"cell": {"a": 7.451, "c": 4.736}, "sites": [["Ca", "2a", 0, 0, 0], ["Cd", "8h", 0.1993, 0.4015, 0], ["O", "2b", 0, 0, 0.5], ["O", "8h", 0.1021, 0.6986, 0]], "relaxed_in": "r²SCAN", "starting_structure": "a calculated one, made by putting other elements into a structure from the Materials Project or the Crystallography Open Database and relaxing it with the learned potential PET-OMat"}, "ground_state": {"method": "r²SCAN", "program": "our DFT code", "energy_above_hull_meV_per_atom": 0, "magnetic_order": "none"}, "notes_on_the_results": {"notes": ["The rest of the states lies in shells that aren't named, such as most elements' outer s, or in no orbital, as between the atoms. At the conduction-band bottom it is so large that the named shells are a poor description. Most metals' empty p shells aren't projected on, so their neighbours' counts and shares take in part of that weight."]}, "run_times": {"this_property": ["Our DFT code, r²SCAN single point with density of states, 2 runs (10 atoms, 8×8×8 k-mesh, 14×14×14 k-mesh for the density of states): 15 to 32 s each on 16 vCPUs (Intel Xeon).", "Of these, the runs added for the analysis of the shells (methods run: r²SCAN) used 4.0 vCPU-minutes.", "Of these, the runs added for the analysis of the band edges (methods run: r²SCAN) used 8.5 vCPU-minutes.", "A calculation may also rest on runs that weren't added for it."]}}